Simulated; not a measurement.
{"step": "CCHCHCHCC* → CCHCCHCC* + H*", "face": "Ru(10-15)", "about": "Part of a network of reactions for the thermal atomic layer deposition of Ru on itself. The slab was cut from the crystal at rev-vdW-DF2's lattice (a = 2.711, c = 4.276 Å), and is 7.2 Å thick, with its lowest 50% of atoms held. It has narrow (0001) terraces, between steps of both close-packed sorts. In rev-vdW-DF2's tests of this slab with Cl, CO and an adatom, a finer k-mesh than the energies' moved an energy of adsorption by up to 0.01 eV (0.6%), a wider cell (where the site was the same) by 0.01 eV (0.6%), and more held layers by 0.13 eV (7.0%), where the percentages are of those energies' mean size.", "method": "Plane-wave PAW DFT in our DFT code. rev-vdW-DF2 made the structures and vibrations, from starts that learned potentials proposed, and r²SCAN+rVV10, optB88-vdW and RPBE are single points on those structures. optB88-vdW is close kin to rev-vdW-DF2, so their agreement shows little, and RPBE has no dispersion, so it binds large fragments too weakly. A star marks what is adsorbed. Each fragment is alone in its cell on a clean face, where a film that grows is crowded and rough. Energies are electronic, with no zero-point energy unless they say so. The slab is Ru80, with its lowest 40 atoms held, in a cell of 1.35 nm² by 22.5 Å, with a dipole correction. Its k-mesh is 2×2 shifted for structures and 3×3 for energies, which are extrapolated from a Gaussian smearing of 0.2 eV. Each energy had a search for lower electronic states. rev-vdW-DF2's also tested for a magnet, and the other methods have spin only where it found one. Wavenumbers are with the slab held still, so by the reduced mass the stretch of a bond to one of its atoms is too low, by up to about half where that atom is much the lighter. Reactants and products are each at their lowest found, and apart, from runs that aren't among those timed here. Atoms count as bonded within 1.22 times the sum of their covalent radii plus 0.1 Å, and hollows of different stacking aren't told apart.", "search": "The learned potential PET-MAD began 18 scans and 40 guesses with the bonds half made, and refined the lowest, which it also tried at 24 other places. Another learned potential climbed from 32 copies of the lowest tops. A second search began from a low pose of CCHCHCHCC* that DFT had relaxed, and DFT also tried pulling that apart. DFT tried 4 of the lowest paths, and a lower one may exist. Moves between sites and conformers are taken to be faster than the step. One calculator jumped between all these structures, which is the likely cause of any warning on its trajectory's energy.", "known_errors": ["Against 15 barriers of small molecules on Ru, Rh, Ir and NiAl, derived from measurements (three are those of functionals that match molecular beams, one of them RPBE), the mean absolute error was 0.41 eV (46% of the mean size) in rev-vdW-DF2, 0.50 (55%) in r²SCAN+rVV10, 0.35 (39%) in optB88-vdW and 0.16 (18%) in RPBE. On average rev-vdW-DF2 put the 7 from the gas 0.56 eV (77%) too low, the 5 splittings on the surface 0.29 eV (31%) too low and the 3 recombinations 0.28 eV (22%) too high. In rev-vdW-DF2, 29 differences between them of over 0.2 eV (0.87 on average) were 58% off, and 86% had the right sign. So rev-vdW-DF2 missed our pass mark (0.2 eV and 25%, with differences under 50% off and 85% right in sign). RPBE met it. Trends between faces are barely tested. No measured case had a halogen, a precursor or a large ligand, or was on Mo or a silicide.", "A random 162 steps were searched again on PET-MAD alone, about three times as hard and from another seed. In rev-vdW-DF2 its top was over 0.1 eV lower (about 14% of a typical barrier) in 24, and that much higher in 11. Only 10 of the lower ones were converged saddles that lead to the products, and those were at most 0.5 eV lower.", "As a test of the program alone, VASP made r²SCAN+rVV10 single points on the same structures for 1099 steps of smaller fragments without spin. Its barriers differed from our DFT code's by a mean 0.004 eV (0.6% of their mean size), and by at most 0.03."], "outcome": "The top is a saddle that was converged on DFT's forces, with a negative curvature along its mode. DFT relaxations from its two sides gave the structures before and after it. Those could stop at 0.05 eV/Å, so either may be a shelf and no true minimum.", "top_above_the_reactants_eV": {"rev-vdW-DF2": 1.48, "r²SCAN+rVV10": 1.46, "optB88-vdW": 1.67, "RPBE": 1.71, "range": "0.25 eV, 16% of their mean size (0.21 eV without RPBE)"}, "reaction_energy_eV": {"rev-vdW-DF2": 0.53, "r²SCAN+rVV10": 0.41, "optB88-vdW": 0.65, "RPBE": 0.67, "range": "0.26 eV, 46% of their mean size (0.24 eV without RPBE)", "signs": "agree"}, "rates": {"about": "By transition-state theory, at kT/h over the highest in free energy of the top and the two sides, with no tunnelling, diffusion or count of equivalent paths. Where two fragments meet, a constant is per site, and is to be multiplied by both coverages. The adsorbate's atoms vibrate harmonically on a rigid slab, with imaginary modes and those under 50 cm⁻¹ raised to that, which understates the entropy of what is loosely bound.", "°C": [200, 300, 400], "forward": {"rev-vdW-DF2_zero_point_change_to_the_top_eV": -0.2, "rev-vdW-DF2_prefactor_over_the_top_at_300_°C_per_s": "9.9e+12", "log10_rate_constant_per_s": {"rev-vdW-DF2": [-0.7, 1.8, 3.5], "r²SCAN+rVV10": [-0.4, 2.0, 3.7], "optB88-vdW": [-2.7, 0.1, 2.1], "RPBE": [-3.2, -0.3, 1.8], "range": [2.8, 2.3, 1.9], "range_without_RPBE": [2.3, 1.9, 1.6]}}, "backward": {"rev-vdW-DF2_zero_point_change_to_the_top_eV": -0.03, "rev-vdW-DF2_prefactor_over_the_top_at_300_°C_per_s": "4.8e+12", "log10_rate_constant_per_s": {"rev-vdW-DF2": [2.8, 4.6, 5.8], "r²SCAN+rVV10": [1.9, 3.8, 5.1], "optB88-vdW": [2.1, 4.0, 5.3], "RPBE": [1.9, 3.8, 5.1], "range": [0.9, 0.8, 0.7], "range_without_RPBE": [0.9, 0.8, 0.7]}}}, "in_rev-vdW-DF2": {"apart": {"CCHCHCHCC*": "C to 3 Ru (×2); C to 2 Ru; C to 1 Ru (×3)", "CCHCCHCC*": "C to 4 Ru; C to 2 Ru (×2); C to 1 Ru (×2); C to 3 Ru", "H*": "H to 2 Ru"}, "along_the_path": {"before": {"eV_against_the_top_on_the_structures_mesh": -0.18, "parting_C5–H6_Å": 1.14, "bonded": "C to 4 Ru; C to 2 Ru; C to 1 Ru (×3); C to 3 Ru"}, "top": {"eV_against_the_top_on_the_structures_mesh": 0.0, "parting_C5–H6_Å": 1.76, "bonded": "C to 4 Ru; C to 2 Ru (×2); C to 1 Ru (×2); H to 2 Ru; C to 3 Ru"}, "after": {"eV_against_the_top_on_the_structures_mesh": -0.77, "parting_C5–H6_Å": 3.13, "bonded": "C to 4 Ru; C to 2 Ru (×2); C to 1 Ru (×2); H to 3 Ru; C to 3 Ru"}}, "at_the_top": {"bonds_to_the_slab_Å": {"C1–Ru(s)": [2.05, 2.14, 2.33, 2.38], "C2–Ru(s)": [2.09, 2.15], "C3–Ru(s)": [2.35], "C5–Ru(s)": [2.04, 2.19], "H6–Ru(s)": [1.73, 1.8], "C7–Ru(s)": [2.41], "C9–Ru(s)": [1.97, 2.09, 2.14]}, "own_bonds_Å": {"C1–C2": 1.38, "C2–C3": 1.43, "C3–H4": 1.1, "C3–C5": 1.45, "C5–C7": 1.44, "C7–H8": 1.1, "C7–C9": 1.47}, "bader_charge_e": -1.6, "bader_charges_e": {"C1": -0.43, "C2": -0.33, "C3": -0.04, "H4": 0.07, "C5": -0.27, "H6": -0.1, "C7": -0.1, "H8": 0.06, "C9": -0.48}, "work_function_eV": {"clean": 4.87, "with_it": 4.62}, "d_band_centre_of_the_bonded_atoms_when_clean_eV": -1.46, "largest_move_of_a_slab_atom_Å": 0.16, "wavenumbers_cm-1": "314i 204 266 297 325 331 373 394 406 433 469 509 550 593 735 775 936 965 993 1045 1147 1216 1339 1349 1423 3000 3017", "structure_Å": "C1 0.00 0.00 0.24; C2 -0.45 1.27 0.57; C3 -0.15 2.44 1.32; H4 0.10 2.38 2.39; C5 -0.47 3.73 0.73; H6 -2.06 3.42 0.04; C7 -0.68 5.10 1.10; H8 -0.60 5.53 2.11; C9 -1.54 5.63 0.03; Ru(s) -0.84 1.41 -1.48; Ru(s) -0.53 -1.26 -1.41; Ru(s) 1.54 1.71 -0.13; Ru(s) 1.74 -1.03 -0.11; Ru(s) -1.08 4.06 -1.35; Ru(s) 1.27 4.38 -0.12; Ru(s) -3.31 2.49 -0.71; Ru(s) -1.37 6.88 -1.47; Ru(s) -3.49 5.25 -0.61"}}, "run_times": ["a search for a fragment's poses with the learned potential PET-MAD (89 atoms): 818 s on 16 vCPUs (AMD EPYC).", "a search for a step's saddles with the learned potential PET-MAD, 2 runs (89 atoms): 555 to 816 s each on 16 vCPUs (AMD EPYC, Intel Xeon).", "rev-vdW-DF2 search for a saddle and its ends in our DFT code, with the learned potential PET-MAD choosing the steps, 4 runs (89 atoms): 775 to 2,716 s each on 16 vCPUs (AMD EPYC).", "rev-vdW-DF2 relaxation of a slab in our DFT code (80 atoms): 45 s on 16 vCPUs (AMD EPYC).", "rev-vdW-DF2 single point on a slab in our DFT code, with a search for lower electronic states, 3 runs (80 to 89 atoms): 29 to 1,677 s each on 16 vCPUs (AMD EPYC, Intel Xeon).", "r²SCAN+rVV10 single point on a slab in our DFT code, with a search for lower electronic states, 2 runs (80 to 89 atoms): 156 to 187 s each on 16 vCPUs (AMD EPYC).", "optB88-vdW single point on a slab in our DFT code, with a search for lower electronic states, 2 runs (80 to 89 atoms): 54 to 121 s each on 16 vCPUs (AMD EPYC).", "RPBE single point on a slab in our DFT code, with a search for lower electronic states, 2 runs (80 to 89 atoms): 37 to 59 s each on 16 vCPUs (AMD EPYC).", "searches for saddles and their ends with a learned potential, and not DFT (89 atoms): 16 s on one shared H100.", "rev-vdW-DF2 force constants of an adsorbate by finite differences in our DFT code, 2 runs (89 atoms): 672 to 1,243 s each on 16 vCPUs (AMD EPYC, Intel Xeon)."]}